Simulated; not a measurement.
{"formula": "BaMnIrP2", "space_group": "I-4m2", "property": "magnetic ordering temperature, exchange couplings and magnons", "method": {"name": "r²SCAN linear response, with a classical Monte Carlo", "program": "The DFT code and UppASD 6.0.2"}, "notes": ["The spins are turned slightly, with all the electrons free to relax, and the energy is mapped on E = −Σ J e·e over pairs of unit vectors, so a positive J favours parallel spins.", "The Curie–Weiss temperature is much rougher than an ordering temperature, and can have the wrong sign where couplings compete.", "A coupling's neighbours are the number of such pairs that an atom of its first site has, on average.", "The values leave out spin–orbit coupling.", "The remaining notes are on the crystal's structure and ground state.", "r²SCAN can give a metal moments that are too large, or that the real one lacks, and can choose the wrong order."], "caution": "Some of these results are doubtful; see the notes after them.", "values": {"neel_temperature_K": 340, "mean_field_temperature_K": 658, "curie_weiss_temperature_K": -862, "model_keeps_the_order": true, "magnon_bandwidth_meV": 155, "mean_spins_with_what_they_induce_μB": {"Mn": 2.77}, "chief_couplings": [{"pair": "Mn–Mn", "distance_Å": 3.98, "neighbours": 4, "spins": "opposed", "J_meV": -47.0}, {"pair": "Mn–Mn", "distance_Å": 5.62, "neighbours": 2, "spins": "parallel", "J_meV": -4.6}, {"pair": "Mn–Mn", "distance_Å": 5.62, "neighbours": 2, "spins": "parallel", "J_meV": -2.5}, {"pair": "Mn–Mn", "distance_Å": 7.95, "neighbours": 4, "spins": "parallel", "J_meV": -4.8}, {"pair": "Mn–Mn", "distance_Å": 8.91, "neighbours": 8, "spins": "opposed", "J_meV": 1.0}, {"pair": "Mn–Mn", "distance_Å": 8.91, "neighbours": 8, "spins": "parallel", "J_meV": 0.5}, {"pair": "Mn–Mn", "distance_Å": 11.24, "neighbours": 4, "spins": "parallel", "J_meV": -3.5}, {"pair": "Mn–Mn", "distance_Å": 12.57, "neighbours": 8, "spins": "parallel", "J_meV": 2.9}]}, "structure": {"cell": {"a": 3.975, "c": 12.633}, "sites": [["Ba", "2a", 0, 0, 0], ["Mn", "2c", 0, 0.5, 0.25], ["Ir", "2d", 0, 0.5, 0.75], ["P", "4e", 0, 0, 0.3493]], "relaxed_in": "r²SCAN", "starting_structure": "a calculated one from the Open Quantum Materials Database"}, "ground_state": {"method": "r²SCAN", "program": "dft", "energy_above_hull_meV_per_atom": 70, "magnetic_order": "antiferromagnetic"}, "notes_on_the_results": {"notes": ["In this calculation it is a metal.", "All of one atom's couplings add up to: Mn +170 meV. In such a sum each counts as positive where it favours this order. The model fades them out between 12 and 24 Å, and each sum is of the faded ones, though the chief couplings are given whole. In the model, parallel spins lie 197 meV per spin above this order, with the structure held.", "In the model this order is stable against every small turn, so no spiral, canting or other order lies lower.", "In one direction its order has next to no stiffness, since its layers or chains are hardly coupled or since couplings cancel, and a lone layer or chain of such spins never quite orders. So the Monte Carlo's figure is only an estimate: the temperature at which the order spreads across the finite sample that was simulated, or across one of its layers. Whether and where the real crystal orders would depend on its anisotropy and on quantum fluctuations, which are left out.", "The magnons are from linear spin-wave theory without anisotropy, and long waves travel at 74 km/s in the fastest direction. The long waves' speed in the slowest direction couldn't be settled. But the long waves depend too much on distant couplings for that to be given as a value. The higher magnons would be broadened by the electrons' spin flips.", "The response is on a k-mesh of 648 points, with a smearing of 0.1 eV.", "A metal's distant couplings converge slowly. In our test on 142 metals of up to 16 atoms, by the force theorem, a k-mesh 1.5 times as fine, with the couplings faded out by 36 Å, changed the mean-field temperature by a median 1%. It changed those stiffnesses and magnon speeds that we would give as values by a median 3%, and one in ten by over 14%, and it reversed the order's stability against small turns in 9 of the metals."]}, "run_times": {"this_property": ["r²SCAN single point (10 atoms, 96 k-points, spin-polarised, light settings): 11 s on 4 vCPUs (AMD EPYC).", "r²SCAN single point with exchange couplings (10 atoms, 648 k-points, spin-polarised): 9.7 min on 16 vCPUs (Intel Xeon).", "UppASD, classical Heisenberg Monte Carlo temperature scan with the model's ground state and spin waves (2 spins and 602 couplings per cell, supercells of some thousands of spins): 7.3 min on 2 vCPUs (Intel Xeon).", "Together these used 2.8 vCPU-hours."]}}